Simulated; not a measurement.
{"formula": "Sc3SnC", "space_group": "Pm-3m", "property": "dilute substitutional solute", "of": {"solute": "Al"}, "method": {"name": "r²SCAN supercell, relaxed in a fixed cell and corrected for its strain", "program": "dft", "known_error": "In pure non-magnetic metals, plain r²SCAN missed 22 measured heats of solution by 0.13 eV on average and up to 0.5, 32 changes of volume by 0.6 Å³ and up to 3.8, with transition metals' the worst, and 18 bindings with a vacancy by 0.07 eV and up to 0.2, and all three heats at saturation were 0.3 to 0.7 eV too high; no compound was checked."}, "notes": ["One atom of Al took the place of one of Sn or Sc or C in a supercell of 50 atoms that repeats every 10.1 Å, and the atoms were relaxed in the fixed cell. Each of three unlike sites was calculated.", "Only the kinds of vacancy beside the solute were calculated, and the host's commonest may be another.", "The values leave out spin–orbit coupling."], "structure": {"cell": {"a": 4.523}, "sites": [["Sc", "3c", 0, 0.5, 0.5], ["Sn", "1a", 0, 0, 0], ["C", "1b", 0.5, 0.5, 0.5]], "relaxed_in": "r²SCAN", "starting_structure": "a calculated one from the Materials Project"}, "values": {"replaces": "Sn", "heat_of_solution_from_its_element_eV": -1.98, "chemical_potential_of_the_replaced_atom_for_that_heat_from_its_element_eV": -2.75, "heat_of_solution_at_saturation_eV": -0.24, "change_of_volume_Å3_per_solute_atom": -1.7, "strongest_binding_with_a_neighbouring_vacancy_eV": -0.2, "that_vacancy_is_of": "Sc"}, "ground_state": {"method": "r²SCAN", "program": "dft", "energy_above_hull_meV_per_atom": 0, "magnetic_order": "none"}, "notes_on_the_results": {"notes": ["Its heat of solution on Sn is −1.98 eV, counted from fcc Al (space group Fm-3m), so dissolving it gives off heat. That is for the growth of the host that favours the solute most, with a chemical potential, counted from the element at 0 K, of −2.75 eV for Sn, in equilibrium with elemental Sc and solid Sc₂C (structure by analogy). The heat would be 0.42 eV on Sc and 2.57 eV on C, in the growth that favours each. So those differences needn't be site preferences. The Al prefers the site of Sn to that of Sc by 3.75 eV where the host is grown poorest in Sn, the site of Sc to that of Sn by 0.20 eV where it is poorest in Sc, and the site of Sn to that of Sc by 3.03 eV where it is poorest in C. At saturation the heat on Sn is −0.24 eV, with chemical potentials, counted from the elements at 0 K, of −1.74 eV for Al and −2.75 eV for Sn, in equilibrium with solid Sc₃AlC from the Materials Project. With little or no cost even then, it may dissolve far beyond the dilute limit, or form a compound that isn't listed.", "With the Al on Sn, relaxing moves the nearest atoms: 12 Sc by 0.03 Å inwards. The Al stays on the site, and as nearest neighbours has 12 Sc at 3.17 Å. By the cell's stress and the host's bulk modulus, each atom of Al would shrink the crystal by 1.7 Å³, or 9% of a mean atom's volume. This state has no moments, and no run started with one on the solute.", "On Sc the Al would change the volume by −6.9 Å³, and has 2 C at 2.08 Å. On C it would change the volume by +29.1 Å³, and has 6 Sc at 2.46 Å.", "Its binding energy with a vacancy of Sc at 3.20 Å is −0.20 eV, so they repel. There the Al, which is on Sn, moves 0.10 Å away from the empty site. That is counted from the solute and the vacancy in cells of their own, with every cell corrected for its strain.", "No site between the atoms was calculated. Each cell was relaxed again after the Al, or a lone vacancy's neighbour, had been pushed 0.3 Å off its place, so that no symmetry could hold it. That gained no more than 0.02 eV. A lower form may still have been missed. Zero-point motion and the entropy of vibrations are left out."]}, "run_times": {"this_property": ["Choice of a supercell: 3 s on 16 vCPUs (AMD EPYC).", "r²SCAN single point, 3 runs (5 atoms, 1,800 k-points): 44 s each on 4 vCPUs (AMD EPYC), summing to 2.2 min.", "r²SCAN single point, 10 runs: from 48 s (50 atoms, 3×3×3 k-mesh, spin-polarised) to 3.4 min (49 atoms, 180 k-points) on 16 vCPUs (AMD EPYC), summing to 20 min.", "r²SCAN relaxation in a fixed cell, 15 runs (3×3×3 k-mesh): from 29 s (50 atoms, 3 steps) to 76 s (50 atoms, 4 steps) on 16 vCPUs (AMD EPYC), summing to 13 min.", "Together these used 8.8 vCPU-hours.", "Its runs, timed or not, include those on the perfect crystal, but not any shared ones behind its elements' energies and its competing phases."]}}